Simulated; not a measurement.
{"formula": "Ba2CeUS6", "space_group": "P2_1/c", "property": "band gap", "method": {"name": "HSE06, without phonons or spin–orbit coupling", "program": "dft", "known_error": "We have no test on such magnets, and in our tests on four magnetic dioxides of actinides HSE06 missed the measured gap by 0.3 eV on average."}, "notes": ["HSE06 with spin–orbit coupling isn't set up here for magnets.", "Spin–orbit coupling, which is left out, splits a partly filled f shell, and may change this gap markedly.", "Coordinates of k are in the reciprocal axes of the conventional cell.", "The remaining notes are on the crystal's structure and ground state.", "r²SCAN leaves the 4f electron of trivalent Ce at the Fermi level, which can make an insulator a metal. A partly filled 4f shell has several states in r²SCAN, and a calculation can end in one that is up to 0.1 eV per atom above the lowest.", "A partly filled 5f shell has several states in r²SCAN, and a calculation can end in one that is up to 0.1 eV per atom above the lowest, with another gap and another ranking of the magnetic orders.", "The ground state's moments on uranium are the spins alone, without the orbital moments that spin–orbit coupling brings. The real moments on uranium, and their order, may be quite different, or they may vanish.", "r²SCAN puts the filled 5f levels of uranium too high and the empty ones too low, so the real gap may be much wider than r²SCAN's.", "r²SCAN+rVV10 can choose the wrong magnetic order, or give one to a crystal that really has none."], "caution": "The crystal's structure or ground state is in some doubt; see the notes after the results.", "values": {"band_gap_eV": 2.27, "gap_type": "direct", "valence_top_at": "zone-boundary point k = (0, 0.5, 0.5)", "conduction_bottom_at": "zone-boundary point k = (0, 0.5, 0.5)", "least_direct_gap_eV": 2.27, "band_gap_with_spin_orbit_eV": null}, "structure": {"cell": {"a": 7.224, "b": 7.544, "c": 12.651, "beta": 124.68}, "sites": [["Ba", "4e", 0.2685, 0.0656, 0.7499], ["Ce", "2a", 0, 0, 0], ["U", "2d", 0.5, 0, 0.5], ["S", "4e", 0.1648, 0.0249, 0.2591], ["S", "4e", 0.2548, 0.6915, 0.0479], ["S", "4e", 0.3623, 0.2094, 0.0507]], "relaxed_in": "r²SCAN+rVV10", "starting_structure": "a calculated one from the Alexandria database"}, "ground_state": {"method": "r²SCAN+rVV10", "program": "dft", "energy_above_hull_meV_per_atom": 0, "band_gap_eV": 0.07, "band_gap_with_spin_orbit_eV": 0.0, "magnetic_order": "antiferromagnetic", "kind_of_order_is_decided_in_this_method": false}, "notes_on_the_results": {"notes": ["The remaining notes are on the crystal's structure and ground state.", "The magnetic order is undecided, since the lowest states are too close to rank with confidence."]}, "run_times": {"this_property": ["HSE06 single point with band energies, with its SCF unconverged, 2 runs (20 atoms, 18 k-points, bands at 7 k-points, spin-polarised): 1.7 to 3.6 min each on 32 vCPUs (Intel Xeon).", "PBEsol+U single point, with its SCF unconverged (20 atoms, 4 k-points, spin-polarised): 2.8 min on 4 vCPUs (Intel Xeon).", "PBEsol+U single point, 2 runs (20 atoms, 4 k-points, spin-polarised): 62 s to 4.6 min each on 4 vCPUs (Intel Xeon).", "PBEsol+U search for the lowest filling of the orbitals (20 atoms, 4 k-points, spin-polarised, light settings): 11 min on 4 vCPUs (Intel Xeon).", "HSE06 single point with band energies (20 atoms, 18 k-points, bands at 7 k-points, spin-polarised): 29 min on 32 vCPUs (Intel Xeon).", "Together these used 20 vCPU-hours."]}}